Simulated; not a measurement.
{"formula": "Cd5O4(OH)2", "space_group": "P-3m1", "property": "refractive index and optical absorption", "method": {"name": "r²SCAN+rVV10 by independent particles, moved to HSE06's gap, without excitons, local fields, phonons or spin–orbit coupling", "program": "dft", "known_error": "In our tests on 54 crystals with direct gaps over 1.2 eV, it missed the refractive index measured below the gap by 3% on average, while Abbe numbers were about a quarter too high, and absorption near the edge was often only half the measured."}, "notes": ["The onsets share the error of HSE06's gap. In our tests on 31 oxides and halides of Zn, Cd, Ga, In, Ge, Sn or Sb, HSE06's gap was nearly always narrower than the measured one, by 0.55 eV on average.", "The remaining notes are on the crystal's structure and ground state.", "The gap of an oxide of Zn, Cd, In or tetravalent Sn in r²SCAN+rVV10 is often half the real one."], "caution": "Some of these results are doubtful; see the notes after them.", "values": {"refractive_index_at_long_wavelengths": 2.11, "electronic_permittivity": 4.46, "refractive_index_at_589_nm": 2.23, "refractive_index_at_589_nm_by_polarisation": {"across c": 2.27, "along c": 2.16}, "birefringence_at_long_wavelengths": 0.069, "birefringence_at_589_nm": 0.112, "abbe_number": null, "onset_of_direct_absorption_at_1_per_μm_eV": 2.44, "onset_above_band_gap_eV": 1.05, "onset_of_direct_absorption_at_10_per_μm_eV": 3.18, "direct_absorption_at_589_nm_per_μm": 0.19, "efficiency_of_an_ideal_solar_cell_0.5_μm_thick_by_direct_absorption_percent": 10.1}, "structure": {"cell": {"a": 3.354, "c": 15.681}, "sites": [["Cd", "1a", 0, 0, 0], ["Cd", "2d", "1/3", "2/3", 0.1704], ["Cd", "2d", "1/3", "2/3", 0.6591], ["O", "2c", 0, 0, 0.2557], ["O", "2d", "1/3", "2/3", 0.4165], ["O", "2d", "1/3", "2/3", 0.9148], ["H", "2d", "1/3", "2/3", 0.478]], "relaxed_in": "r²SCAN+rVV10", "starting_structure": "a calculated one, made by putting other elements into a structure from the Materials Project or the Crystallography Open Database and relaxing it with the learned potential PET-OMat"}, "ground_state": {"method": "r²SCAN+rVV10", "program": "dft", "energy_above_hull_meV_per_atom": 19, "magnetic_order": "none"}, "notes_on_the_results": {"notes": ["Every transition is moved up by 0.88 eV, which makes the least direct gap 1.39 eV, as in HSE06. That is also its band gap, to within 0.02 eV.", "The transition across r²SCAN+rVV10's least direct gap, at Γ, is forbidden or nearly so: its Kane energy 2|p|²/m is under 0.01 eV. The first transition at that point whose mean Kane energy is 1 eV or more lies 1.00 eV higher.", "Direct absorption that is under 1 per μm, but can still matter in a thick piece, begins at the least direct gap of 1.39 eV.", "Some polarisation reaches 1 per μm at 2.42 eV, and at 2.96 eV all of them do, a spread of 0.55 eV. By axis, it is first reached at 2.42 eV across c and 2.96 eV along c.", "Up to 8 eV, the mean ε₂, smoothed by 0.1 eV, has a peak of 3.3 at 6.3 eV.", "Light of 589 nm lies above the direct gap, so the index there is the real part of a complex one, which we haven't tested and which can change fast with the wavelength. The mean index rises by 0.1519 from 656 to 486 nm, for an Abbe number of 8.1, which doesn't count, since the crystal absorbs at or near those wavelengths.", "Sunlight (AM1.5G) offers 33.5 mA/cm² above the band gap of 1.38 eV, of which a film 500 nm thick on a mirror, with no reflection at its front, absorbs 10.3. With only the radiative loss of a perfect absorber with that gap, a film's efficiency would be 10.1%. That is as uncertain as the absorption near the edge.", "The shift exceeds the gap that it corrects, so the strength of the absorption near the edge is uncertain. Local fields would lower the index and the absorption most for light polarised perpendicular to its layers. In our tests on four layered semiconductors, that index less the one within the layers was 0.2 to 0.6 too high, so a large birefringence may be half the real one, and a small one many times too small or of the wrong sign."]}, "run_times": {"this_property": ["HSE06 single point with band energies (13 atoms, 144 k-points, bands at 2 k-points): 53 s on 16 vCPUs (Intel Xeon).", "r²SCAN+rVV10 single point with independent-particle optics (13 atoms, 324 k-points, 105 bands, k·p interpolation between the k-points): 55 s on 4 vCPUs (Intel Xeon).", "r²SCAN+rVV10 single point with independent-particle optics (13 atoms, 324 k-points, 1 k-point for the optics, 17 empty bands): 24 s on 4 vCPUs (Intel Xeon).", "Together these used 19 vCPU-minutes."]}}